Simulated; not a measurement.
{"series": "Na adatoms on TiN(111), with different endings", "what_changes": "the surface's ending", "about": "These values are gathered from the members' own records, and the series may have further members that aren't given here. A pair of members is compared in the methods that have both. The methods disagree on it if two put it in opposite orders, each by more than any stated margin, and it's otherwise too close to tell if one is within that margin. Signs are counted likewise. A percentage is null where the mean size is within the margin. Agreement between methods doesn't show that they're right.", "quantities": [{"quantity": "barrier for hopping, in the easiest direction, in eV", "methods_and_checks": ["Plane-wave PAW in the DFT code. Sites and paths were searched on a learned potential that was corrected to each member's first method, and were converged in every semilocal one, while any hybrid's values are single points. A barrier for hopping is the highest saddle on the lowest route that was found from the adatom's lowest site to a copy of it, less that site's energy. On flat faces, mostly of metals, r²SCAN+rVV10's barriers have a median error of 26% against 87 measurements, which misses our mark of 20%. Only 9 of them weren't on metals."], "members": [{"member": "TiN(111), with a full layer of F in the places of the next N", "r²SCAN+rVV10": 0.149, "rev-vdW-DF2": 0.13, "RPBE": 0.088}, {"member": "TiN(111), with a full layer of NH in the places of the next N", "note": "Its own record lists a doubt. The search's lowest site opens no bond of the surface's caps. A separate start, with the atom inside one of the surface's bonds to H, ended with 2 such bonds open and H₂ formed, 0.23 eV higher in r²SCAN+rVV10. That is only a local minimum, and other such structures, which can be far lower, weren't sought.", "r²SCAN+rVV10": 0.32, "rev-vdW-DF2": 0.272, "RPBE": 0.249}, {"member": "TiN(111), with a full layer of O in the places of the next N", "r²SCAN+rVV10": 0.15, "rev-vdW-DF2": 0.135, "RPBE": 0.121}, {"member": "bare TiN(111), ending in Ti", "note": "Its own record lists a doubt.", "r²SCAN+rVV10": 0.005, "RPBE": 0.008}], "agreement": {"margin": 0.02, "all methods": {"on_each_member's_sign": {"agree": 3, "disagree": 0, "too_close_to_tell": 1}, "on_each_pair's_order": {"agree": 5, "disagree": 0, "too_close_to_tell": 1}}, "RPBE against r²SCAN+rVV10": {"on_each_member's_sign": {"agree": 3, "disagree": 0, "too_close_to_tell": 1}, "on_each_pair's_order": {"agree": 5, "disagree": 0, "too_close_to_tell": 1}, "mean_difference": -0.0395, "mean_absolute_difference_as_percent_of_the_mean_size": 26.3, "mean_absolute_difference_in_changes_between_members_as_percent_of_their_mean_size": 26.8}, "rev-vdW-DF2 against r²SCAN+rVV10": {"on_each_member's_sign": {"agree": 3, "disagree": 0}, "on_each_pair's_order": {"agree": 2, "disagree": 0, "too_close_to_tell": 1}, "mean_difference": -0.0273, "mean_absolute_difference_as_percent_of_the_mean_size": 13.2, "mean_absolute_difference_in_changes_between_members_as_percent_of_their_mean_size": 19.3}}}, {"quantity": "adsorption energy, in eV", "methods_and_checks": ["Plane-wave PAW in the DFT code. Sites and paths were searched on a learned potential that was corrected to each member's first method, and were converged in every semilocal one, while any hybrid's values are single points. An adsorption energy is from the clean slab and the free atom, and is negative where the atom binds. Against 26 measured adsorption energies of metal atoms, nearly all on metals, r²SCAN+rVV10's median error is 26% (0.53 eV; always guessing the measured median gives 15%), and it binds too strongly in 21. That misses our mark of 10%."], "members": [{"member": "TiN(111), with a full layer of F in the places of the next N", "r²SCAN+rVV10": -1.371, "rev-vdW-DF2": -1.358, "RPBE": -1.24}, {"member": "TiN(111), with a full layer of NH in the places of the next N", "note": "Its own record lists a doubt. The search's lowest site opens no bond of the surface's caps. A separate start, with the atom inside one of the surface's bonds to H, ended with 2 such bonds open and H₂ formed, 0.23 eV higher in r²SCAN+rVV10. That is only a local minimum, and other such structures, which can be far lower, weren't sought.", "r²SCAN+rVV10": -1.234, "rev-vdW-DF2": -1.169, "RPBE": -0.792}, {"member": "TiN(111), with a full layer of O in the places of the next N", "r²SCAN+rVV10": -2.993, "rev-vdW-DF2": -2.872, "RPBE": -2.554}, {"member": "bare TiN(111), ending in Ti", "note": "Its own record lists a doubt.", "rev-vdW-DF2": -2.005, "r²SCAN+rVV10": -2.154, "RPBE": -1.845}], "agreement": {"margin": 0.02, "all methods": {"on_each_member's_sign": {"agree": 4, "disagree": 0}, "on_each_pair's_order": {"agree": 6, "disagree": 0}}, "rev-vdW-DF2 against r²SCAN+rVV10": {"on_each_member's_sign": {"agree": 4, "disagree": 0}, "on_each_pair's_order": {"agree": 6, "disagree": 0}, "mean_difference": 0.087, "mean_absolute_difference_as_percent_of_the_mean_size": 4.5, "mean_absolute_difference_in_changes_between_members_as_percent_of_their_mean_size": 7.7}, "RPBE against r²SCAN+rVV10": {"on_each_member's_sign": {"agree": 4, "disagree": 0}, "on_each_pair's_order": {"agree": 6, "disagree": 0}, "mean_difference": 0.33, "mean_absolute_difference_as_percent_of_the_mean_size": 17.0, "mean_absolute_difference_in_changes_between_members_as_percent_of_their_mean_size": 17.5}}}]}